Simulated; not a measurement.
{"formula": "Ca2AuSn2", "space_group": "C2/m", "property": "Mössbauer parameters", "of": {"nucleus": "197Au"}, "method": {"name": "r²SCAN", "program": "dft", "known_error": "Those of linear gold(I) were 11 to 38% too small, and those of square-planar gold(III) up to 1.9 mm/s off, most of all where the measured one is near zero."}, "notes": ["Spin–orbit coupling is left out, which can move the gradients at and beside Au and Sn. In our tests it moved some heavy elements' by next to nothing, and Bi's in Bi₂Se₃ by over half.", "The line was fitted to shifts from −1.47 to +2.45 mm/s, so one outside that range may be further off."], "structure": {"cell": {"a": 11.22, "b": 4.693, "c": 11.288, "beta": 116.93}, "sites": [["Ca", "4i", 0.0123, 0, 0.3306], ["Ca", "4i", 0.1842, 0, 0.1124], ["Au", "4i", 0.2764, 0, 0.6644], ["Sn", "4i", 0.3541, 0, 0.4437], ["Sn", "4i", 0.4739, 0, 0.1143]], "relaxed_in": "r²SCAN", "starting_structure": "a calculated one from the Alexandria database"}, "values": {"sites": {"Au": {"isomer_shift_mm_per_s": null, "quadrupole_splitting_mm_per_s": 1.82, "Vzz_1e21_V_per_m2": 17.1, "asymmetry": 0.17, "Vzz_axis": "towards a neighbouring Sn"}}}, "ground_state": {"method": "r²SCAN", "program": "dft", "energy_above_hull_meV_per_atom": 6, "magnetic_order": "none"}, "notes_on_the_results": {"notes": ["The parameters are for atoms at rest. Velocities are for the γ ray of 77.3 keV. The splitting has the sign of eQVzz, for the ground level's tabulated quadrupole moment Q of +547 mb (Stone, IAEA, INDC(NDS)-0833, 2021).", "At Au the isomer shift comes out as +3.29 mm/s.", "By Löwdin's projections in the DFT code, Au's d orbitals hold 9.63 electrons, and dxy + dx²−y² − (dxz + dyz)/2 − dz² is −0.03, with z along the axis of Vzz. These counts move charge from anions to cations, so they compare only between sites with like neighbours, and to about 0.03 electron. A positive imbalance makes Vzz more positive, but uneven p orbitals, which aren't counted, often outweigh it.", "The isomer shift is against a source in Pt, from the density at the nucleus by a straight line that is fitted to the measured shifts of 12 sites. It misses those by nearly a fifth of their range, so the shift isn't given as a value."]}, "run_times": {"this_property": ["r²SCAN single point with electric field gradients (10 atoms, 1,701 k-points): 1.7 min on 16 vCPUs (Intel Xeon).", "r²SCAN single point with electric field gradients on a coarser k-mesh as a check (10 atoms, 800 k-points): 1.8 min on 4 vCPUs (Intel Xeon).", "r²SCAN single point (10 atoms, 450 k-points): 22 s on 16 vCPUs (AMD EPYC).", "Together these used 40 vCPU-minutes."]}}